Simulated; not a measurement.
{"formula": "CsBiCuBr6", "space_group": "P1", "property": "magnetic ground state among collinear orders", "method": {"name": "r²SCAN+rVV10", "program": "dft", "known_error": "On insulators without a U in our tests, it told rightly whether a magnet has a net moment or is an antiferromagnet in 124 of 135, missed measured ordered moments by 0.4 μB on average, and gave an order to 9 of 22 that really have none. Its competing phases and elements may have used any of our builds. Put on one zero, their energies agreed within 0.13 meV per atom in nine of ten, but about one magnetic run in fifty ended in another state."}, "notes": ["The moments are spins alone, and a site's is that within a sphere whose radius is about 0.4 of its atom's shortest bond.", "A label such as Br1 counts that element's sites, in the structure's order.", "The values with spin–orbit coupling rest on a further run, with no atom moved and the spins started along c. All the others leave it out.", "r²SCAN binds monovalent Cu in halides too weakly against divalent Cu and the metal, by 0.3 to 0.5 eV for each Cu atom in our tests against measurement. So it makes the real CuCl, CuBr and CuI unstable, and halides with less Cu too stable.", "Without a U, the gap in r²SCAN+rVV10 of a compound with moments on an open d shell can be several times too narrow."], "caution": "Some of these results are doubtful; see the notes after them.", "structure": {"cell": {"a": 6.738, "b": 6.687, "c": 7.003, "alpha": 94.7, "beta": 102.35, "gamma": 101.23}, "sites": [["Cs", "1a", 0, 0, 0], ["Bi", "1a", 0.471, 0.5602, 0.5498], ["Cu", "1a", 0.8779, 0.2822, 0.4297], ["Br", "1a", 0.0754, 0.5663, 0.2961], ["Br", "1a", 0.2084, 0.1814, 0.5794], ["Br", "1a", 0.4267, 0.7668, 0.8832], ["Br", "1a", 0.5635, 0.3226, 0.2055], ["Br", "1a", 0.7109, 0.9182, 0.4358], ["Br", "1a", 0.8295, 0.4478, 0.7612]], "relaxed_in": "r²SCAN+rVV10", "starting_structure": "a calculated one from the Alexandria database"}, "values": {"magnetic_order": "ferromagnetic", "kind_of_order_is_decided_in_this_method": false, "net_moment_μB_per_formula_unit": 1.0, "magnetisation_T": 0.039, "site_moments_μB": {"Cu": 0.48, "Br1": 0.08, "Br2": 0.09, "Br4": 0.1, "Br5": 0.07}, "with_spin_orbit": {"sizes_of_spin_moments_μB": {"Cu": 0.48}, "net_spin_moment_μB_per_formula_unit": 0.99}, "without_it_on_the_same_k_points": {"sizes_of_spin_moments_μB": {"Cu": 0.48}, "net_spin_moment_μB_per_formula_unit": 1.0}, "list_of_orders": [{"order": "spins opposed in all of the Cu–Cu pairs at 6.69 Å, all at 6.74 Å and none at 7.00 Å", "energy_meV_per_magnetic_atom": -0.2}, {"order": "spins opposed in none of the Cu–Cu pairs at 6.69 Å, none at 6.74 Å and all at 7.00 Å", "energy_meV_per_magnetic_atom": -0.1}, {"order": "spins opposed in all of the Cu–Cu pairs at 6.69 Å, all at 6.74 Å and all at 7.00 Å", "energy_meV_per_magnetic_atom": 0.0}, {"order": "parallel spins", "energy_meV_per_magnetic_atom": 0}]}, "ground_state": {"method": "r²SCAN+rVV10", "program": "dft", "energy_above_hull_meV_per_atom": 53}, "notes_on_the_results": {"notes": ["By their coarse meshes of k-points, the list's energies can be several meV off.", "The crystal's relaxation moved far from the starting structure.", "The magnetic order is undecided, since the lowest states are too close to rank with confidence. One of them has opposed spins and no net moment, and the values are for another.", "No state is clearly lower than this one, of those found from 13 collinear starts. The list's distances and energies, per Cu, are from rougher runs with fewer k-points, on the structure relaxed from parallel spins. With the full k-points, and relaxed only where that promised a gain, the best other state lies 0.2 meV per Cu lower. That is so slight that parallel spins are shown by convention. The gap depends on the order: in r²SCAN+rVV10 and on the same k-points, another state, with opposed spins and no net moment, has a gap that is 0.07 eV wider. The list leaves out further states, from +1.4 up."]}}